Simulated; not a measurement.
{"material": "amorphous SiO₂/largely crystalline HfO₂ with an oxide layer of Rb", "family": "dipole layers between amorphous silica and largely crystalline hafnia", "design": {"dopant": "Rb", "codopant": null, "share": 50}, "added_cations_1e14_per_cm2": {"Rb": 7.26}, "method": "Learned potentials made this structure. NEP89 quenched the two films, and PET-MAD relaxed them, and then, with every mass set to 25 u, melted the middle of the stack at 5000 K, held it at 3200 K for 4.5 ps, cooled it to 1400 K in 9 ps and then to 100 K, and relaxed it. r²SCAN at 500 eV (PAW, Γ point, dipole correction) then relaxed it for up to 12 steps, towards 0.12 eV/Å. Atoms tagged 0 stayed where the potentials put them, and those tagged 2 moved as one body. The undoped stacks' and crystalline oxides' values were calculated beforehand in the DFT code, with the same PAW files. A threshold shift is the vacuum step of a blank, which is the same stack with a layer of HfO₂, less this stack's.", "check_against_measurements": "This method missed its check: for six elements, differences between mean shifts were 0.32 V off, where 0.25 was allowed and predicting no change gives 0.44. That supports a large change's direction, and not its size. The other quantities are unchecked. No measured shift was compared for Rb.", "limits": "There is no silicon channel, gate metal or fixed charge, and the layer was put at the interface by hand. The potentials have no explicit long-range electrostatics. PET-MAD's energies favour large dipoles more than r²SCAN's do, so it probably exaggerates differences between layers. The slab's free faces can set its gap. The melt's height is fixed by an assumed volume for each oxide, which the added thickness mostly repeats.", "note": "This is one small glass. Its step scatters from glass to glass by 0.6 to 1.2 V, depending on the layer, so only the mean of many is a prediction. A state's shares are as the DFT code divides it among the atoms, and another division would give other shares.", "zero_of_the_shifts": "The blank only adds HfO₂ to HfO₂, which should shift nothing, yet its vacuum step lies 0.26 ± 0.05 V from that of the stack with no layer, for an unknown cause. So the zero of these shifts is unsure by about that much, and those from the blank were mostly more negative than the measured ones.", "threshold_shift_of_all_cells_V": {"mean": -2.166, "standard_error": 0.126, "cells": 112, "mean_from_the_stack_with_no_layer": -1.906}, "r2SCAN": {"vacuum_step_hafnia_less_silica_eV": 3.472, "slab_gap_eV": 0.825, "highest_filled_state_shares": {"O": 0.92, "Si": 0.0, "Hf": 0.03, "Rb": 0.04}, "lowest_empty_state_shares": {"O": 0.67, "Si": 0.3, "Hf": 0.0, "Rb": 0.03}, "threshold_shift_V": -5.064, "largest_force_left_eV_per_angstrom": 0.062, "dopants": {"Rb": {"effective_coordination_number": 4.45, "oxygen_bond_angstrom": 2.811, "share_of_its_oxygens_on_Si": 0.48, "share_of_its_oxygens_on_Hf": 0.52}}, "Si_O_Si_bridges": 47, "oxygens_on_one_Si": 2, "O_O_bonds": 0}, "structure_from_the_learned_potentials": {"cell_angstrom": [10.5, 10.5, 30.0], "elements": "O O O Si O O Si O O Si Si Si O O Si Si O Si O Si O Si Si Si O O Si O Si O O O Si Si O O Si O O Si O O Si O O O O O O O O O O Si O Si Si O O Si O O O O O O O O Si O O O O O O O Hf Hf Hf Hf Hf Hf O Hf O Hf O O O O Hf O Hf O O O Hf O O Hf O O O O O O Hf Hf O O O O Hf Hf O O O O O O O O O O Hf O O O O O Hf Hf Hf Hf O Hf O Hf O O O O O Hf O Rb O O O Rb Rb Rb Rb Rb Rb Rb", "tags": "100100001000001110111101111100100010100001000010111100110001100001110101211222212111111212221122221122111111212121212111212221212211222212121221111111111111", "positions_angstrom": [[1.133, 10.343, 12.992], [1.394, 6.51, 7.73], [8.62, 4.161, 5.473], [0.121, 6.493, 11.435], [8.257, 10.079, 9.013], [5.277, 7.773, 5.945], [3.845, 8.242, 6.513], [9.301, 0.424, 6.911], [5.008, 8.41, 10.441], [4.896, 7.31, 9.223], [1.675, 0.043, 9.099], [8.517, 4.153, 8.601], [9.757, 8.275, 7.644], [2.667, 0.768, 8.062], [8.419, 9.922, 10.609], [7.059, 2.168, 11.345], [5.724, 2.137, 12.288], [6.628, 7.547, 6.799], [4.518, 5.908, 9.998], [2.521, 0.109, 12.153], [4.033, 2.265, 10.234], [7.643, 8.493, 13.001], [4.367, 3.67, 6.516], [4.822, 8.47, 12.074], [9.998, 10.004, 11.017], [9.177, 5.857, 12.042], [7.997, 4.928, 11.489], [0.358, 7.86, 12.36], [2.022, 5.938, 6.348], [6.277, 7.185, 8.366], [7.903, 8.544, 11.316], [3.202, 4.806, 6.381], [3.911, 0.792, 7.051], [8.727, 9.536, 7.562], [6.526, 2.582, 9.85], [3.847, 7.892, 8.117], [10.36, 9.392, 12.488], [3.892, 2.138, 6.093], [4.679, 3.568, 8.105], [0.535, 7.675, 8.451], [0.061, 2.708, 6.642], [8.08, 3.322, 11.908], [7.195, 4.681, 6.143], [7.486, 8.92, 6.731], [1.434, 8.998, 8.695], [0.747, 5.16, 5.631], [9.007, 9.496, 13.411], [3.81, 9.864, 6.27], [0.033, 7.042, 9.87], [7.713, 0.72, 11.299], [6.063, 9.107, 12.894], [3.116, 1.61, 12.565], [7.202, 4.192, 7.681], [10.064, 4.243, 6.293], [7.588, 7.306, 13.994], [4.866, 5.572, 11.577], [5.148, 2.332, 9.034], [7.341, 6.294, 6.082], [0.371, 0.977, 8.897], [4.235, 2.564, 11.829], [2.232, 0.153, 10.587], [2.702, 7.331, 5.758], [9.688, 4.899, 7.744], [8.979, 2.593, 8.718], [5.714, 4.137, 5.665], [1.216, 5.396, 11.661], [6.458, 5.348, 11.789], [8.241, 4.972, 9.908], [9.943, 1.676, 7.766], [4.482, 6.888, 12.466], [5.21, 1.019, 8.047], [3.572, 9.438, 12.473], [10.024, 0.882, 24.527], [7.66, 1.183, 17.728], [9.923, 7.239, 20.093], [1.275, 3.275, 22.511], [3.027, 4.692, 22.992], [1.275, 2.03, 24.099], [8.28, 7.274, 24.102], [0.371, 5.788, 18.959], [6.527, 4.693, 22.992], [8.289, 0.627, 19.679], [1.498, 9.265, 18.556], [8.167, 8.25, 20.322], [4.366, 6.316, 17.808], [3.097, 0.066, 19.028], [8.547, 9.362, 18.723], [8.286, 8.524, 22.519], [6.53, 4.697, 20.792], [1.276, 5.803, 22.712], [10.028, 9.938, 23.005], [1.278, 8.524, 22.519], [1.157, 3.036, 20.446], [0.869, 6.637, 17.29], [10.031, 8.57, 24.481], [3.026, 8.572, 24.475], [8.276, 2.027, 24.097], [3.024, 3.325, 24.467], [9.75, 2.135, 19.95], [8.378, 3.82, 20.254], [10.025, 3.323, 24.472], [4.775, 0.554, 22.708], [9.934, 9.82, 20.882], [4.483, 3.748, 18.875], [4.829, 1.217, 19.14], [2.268, 1.331, 17.603], [5.749, 5.513, 18.972], [2.924, 3.122, 17.232], [4.778, 5.807, 22.704], [1.432, 3.953, 18.668], [6.524, 3.324, 24.463], [2.959, 4.166, 20.961], [3.024, 9.94, 23.001], [6.072, 2.388, 17.942], [3.031, 6.13, 24.52], [6.85, 7.12, 19.381], [8.278, 0.55, 22.713], [1.999, 3.603, 15.644], [2.925, 7.94, 15.781], [4.065, 9.221, 18.0], [3.026, 0.884, 24.523], [1.985, 6.868, 19.698], [1.274, 0.552, 22.714], [4.773, 3.28, 22.508], [6.526, 9.941, 23.0], [7.022, 9.957, 20.792], [6.528, 6.13, 24.519], [4.725, 2.47, 16.476], [8.282, 3.275, 22.511], [8.279, 5.803, 22.708], [2.814, 7.632, 17.66], [4.367, 2.722, 20.558], [4.774, 2.03, 24.093], [4.779, 7.276, 24.098], [10.027, 6.128, 24.524], [10.028, 4.69, 22.996], [2.65, 1.702, 20.41], [1.278, 7.275, 24.103], [6.706, 4.321, 17.738], [6.529, 8.572, 24.472], [2.794, 9.659, 20.842], [4.777, 8.529, 22.516], [6.524, 0.884, 24.521], [1.102, 8.542, 20.396], [9.097, 4.772, 18.701], [5.419, 5.692, 15.265], [10.243, 4.537, 20.937], [4.081, 4.192, 12.031], [7.023, 2.296, 19.964], [9.872, 2.814, 16.944], [1.429, 6.181, 14.651], [6.482, 8.816, 17.147], [1.92, 4.177, 9.393], [3.774, 10.488, 15.423], [10.182, 9.112, 16.552], [0.687, 3.142, 13.282]]}, "structure_after_r2SCAN": {"cell_angstrom": [10.5, 10.5, 30.0], "elements": "O O O Si O O Si O O Si Si Si O O Si Si O Si O Si O Si Si Si O O Si O Si O O O Si Si O O Si O O Si O O Si O O O O O O O O O O Si O Si Si O O Si O O O O O O O O Si O O O O O O O Hf Hf Hf Hf Hf Hf O Hf O Hf O O O O Hf O Hf O O O Hf O O Hf O O O O O O Hf Hf O O O O Hf Hf O O O O O O O O O O Hf O O O O O Hf Hf Hf Hf O Hf O Hf O O O O O Hf O Rb O O O Rb Rb Rb Rb Rb Rb Rb", "tags": "100100001000001110111101111100100010100001000010111100110001100001110101211222212111111212221122221122111111212121212111212221212211222212121221111111111111", "positions_angstrom": [[1.13, 10.329, 12.981], [1.394, 6.51, 7.73], [8.62, 4.161, 5.473], [0.201, 6.504, 11.436], [8.257, 10.079, 9.013], [5.277, 7.773, 5.945], [3.845, 8.242, 6.513], [9.301, 0.424, 6.911], [5.008, 8.417, 10.421], [4.896, 7.31, 9.223], [1.675, 0.043, 9.099], [8.517, 4.153, 8.601], [9.757, 8.275, 7.644], [2.667, 0.768, 8.062], [8.435, 9.939, 10.605], [7.07, 2.176, 11.341], [5.725, 2.106, 12.266], [6.628, 7.547, 6.799], [4.518, 5.911, 9.986], [2.518, 0.114, 12.171], [4.031, 2.255, 10.216], [7.67, 8.435, 12.884], [4.367, 3.67, 6.516], [4.84, 8.477, 12.07], [10.013, 10.009, 10.99], [9.308, 5.763, 11.97], [8.027, 4.938, 11.493], [0.365, 7.88, 12.327], [2.022, 5.938, 6.348], [6.277, 7.185, 8.366], [7.908, 8.537, 11.205], [3.202, 4.806, 6.381], [3.911, 0.792, 7.051], [8.727, 9.536, 7.562], [6.528, 2.573, 9.832], [3.847, 7.892, 8.117], [10.356, 9.402, 12.474], [3.892, 2.138, 6.093], [4.679, 3.568, 8.105], [0.535, 7.675, 8.451], [0.061, 2.708, 6.642], [8.075, 3.33, 11.878], [7.195, 4.681, 6.143], [7.486, 8.92, 6.731], [1.434, 8.998, 8.695], [0.747, 5.16, 5.631], [8.97, 9.473, 13.336], [3.81, 9.864, 6.27], [0.046, 7.031, 9.852], [7.724, 0.73, 11.279], [6.112, 9.085, 12.85], [3.113, 1.632, 12.556], [7.202, 4.192, 7.681], [10.064, 4.243, 6.293], [7.678, 7.109, 13.654], [4.883, 5.581, 11.578], [5.148, 2.332, 9.034], [7.341, 6.294, 6.082], [0.371, 0.977, 8.897], [4.245, 2.559, 11.812], [2.229, 0.166, 10.585], [2.702, 7.331, 5.758], [9.688, 4.899, 7.744], [8.979, 2.593, 8.718], [5.714, 4.137, 5.665], [1.4, 5.517, 11.618], [6.473, 5.349, 11.722], [8.234, 4.977, 9.89], [9.943, 1.676, 7.766], [4.488, 6.899, 12.447], [5.21, 1.019, 8.047], [3.594, 9.455, 12.426], [10.698, 1.986, 24.651], [8.358, 2.252, 17.791], [10.598, 8.33, 20.26], [1.949, 4.379, 22.635], [3.701, 5.796, 23.116], [1.949, 3.134, 24.223], [8.954, 8.378, 24.226], [1.001, 6.866, 19.127], [7.201, 5.797, 23.115], [8.987, 1.685, 19.814], [2.158, 10.354, 18.695], [8.837, 9.325, 20.471], [5.049, 7.449, 17.909], [3.759, 1.149, 19.154], [9.211, 10.427, 18.852], [8.96, 9.628, 22.643], [7.148, 5.738, 20.869], [1.95, 6.907, 22.836], [10.702, 11.042, 23.129], [1.952, 9.628, 22.642], [1.828, 4.119, 20.597], [1.428, 7.704, 17.429], [10.705, 9.675, 24.605], [3.7, 9.676, 24.599], [8.95, 3.131, 24.221], [3.698, 4.429, 24.591], [10.426, 3.233, 20.074], [9.046, 4.887, 20.434], [10.699, 4.427, 24.596], [5.449, 1.658, 22.832], [10.602, 10.926, 20.982], [5.145, 4.846, 18.948], [5.476, 2.322, 19.224], [2.888, 2.372, 17.648], [6.451, 6.588, 19.041], [3.62, 4.158, 17.462], [5.452, 6.911, 22.828], [2.074, 5.022, 18.79], [7.198, 4.428, 24.587], [3.638, 5.258, 21.062], [3.698, 11.045, 23.125], [6.776, 3.439, 18.048], [3.705, 7.234, 24.644], [7.548, 8.182, 19.499], [8.952, 1.654, 22.836], [2.879, 4.823, 15.826], [3.36, 9.057, 15.893], [4.696, 10.304, 18.061], [3.7, 1.988, 24.647], [2.652, 7.964, 19.775], [1.948, 1.656, 22.838], [5.447, 4.384, 22.632], [7.2, 11.045, 23.124], [7.708, 11.05, 20.9], [7.202, 7.234, 24.643], [5.395, 3.481, 16.589], [8.956, 4.379, 22.634], [8.953, 6.907, 22.832], [3.438, 8.715, 17.798], [5.047, 3.856, 20.678], [5.448, 3.134, 24.217], [5.453, 8.38, 24.222], [10.701, 7.232, 24.648], [10.702, 5.794, 23.12], [3.325, 2.81, 20.475], [1.952, 8.379, 24.227], [7.336, 5.392, 17.744], [7.203, 9.676, 24.596], [3.47, 10.754, 20.947], [5.451, 9.633, 22.64], [7.198, 1.988, 24.645], [1.77, 9.627, 20.548], [9.692, 5.886, 18.873], [5.739, 6.193, 15.485], [10.927, 5.635, 21.052], [4.101, 4.183, 11.999], [7.714, 3.37, 20.03], [10.46, 3.993, 17.163], [1.918, 7.198, 14.893], [7.13, 9.827, 17.319], [1.896, 4.131, 9.494], [4.397, 11.508, 15.599], [10.888, 10.239, 16.784], [1.526, 3.848, 13.881]]}, "run_times": ["melt and quench of 2 cells with the learned potential PET-MAD, 64 runs (156 atoms): 2,021 to 5,232 s each on 4 vCPUs (AMD EPYC, Intel Xeon).", "r²SCAN relaxation, 121 runs (156 atoms): 140 to 1,164 s each on 16 vCPUs (AMD EPYC, Intel Xeon).", "HSE06 single point, 4 runs (156 atoms): 389 to 1,005 s each on 16 vCPUs (AMD EPYC, Intel Xeon)."]}